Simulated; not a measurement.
{"material": "amorphous SiO₂/largely crystalline HfO₂ with an oxide layer of 75% Ce and 25% Tc", "family": "dipole layers between amorphous silica and largely crystalline hafnia", "design": {"dopant": "Ce", "codopant": "Tc", "share": 25}, "added_cations_1e14_per_cm2": {"Ce": 5.44, "Tc": 1.81}, "method": "Learned potentials made this structure. NEP89 quenched the two films, and PET-MAD relaxed them, and then, with every mass set to 25 u, melted the middle of the stack at 5000 K, held it at 3200 K for 4.5 ps, cooled it to 1400 K in 9 ps and then to 100 K, and relaxed it. r²SCAN at 500 eV (PAW, Γ point, dipole correction) then relaxed it for up to 12 steps, towards 0.12 eV/Å. Atoms tagged 0 stayed where the potentials put them, and those tagged 2 moved as one body. The undoped stacks' and crystalline oxides' values were calculated beforehand in the DFT code, with the same PAW files. A threshold shift is the vacuum step of a blank, which is the same stack with a layer of HfO₂, less this stack's. In trials with Tc alone, no chain of bonds joined the silica to the hafnia in 8 of 11 cells. The shift of such a cell is that of two separate faces with the oxide between them, and not of a bonded gate stack.", "check_against_measurements": "This method missed its check: for six elements, differences between mean shifts were 0.32 V off, where 0.25 was allowed and predicting no change gives 0.44. That supports a large change's direction, and not its size. The other quantities are unchecked. No measured shift was compared for Ce. No measured shift was compared for Tc.", "limits": "There is no silicon channel, gate metal or fixed charge, and the layer was put at the interface by hand. The potentials have no explicit long-range electrostatics. PET-MAD's energies favour large dipoles more than r²SCAN's do, so it probably exaggerates differences between layers. The slab's free faces can set its gap. The melt's height is fixed by an assumed volume for each oxide, which the added thickness mostly repeats.", "note": "This is one small glass. Its step scatters from glass to glass by 0.6 to 1.2 V, depending on the layer, so only the mean of many is a prediction. A state's shares are as the DFT code divides it among the atoms, and another division would give other shares.", "zero_of_the_shifts": "The blank only adds HfO₂ to HfO₂, which should shift nothing, yet its vacuum step lies 0.26 ± 0.05 V from that of the stack with no layer, for an unknown cause. So the zero of these shifts is unsure by about that much, and those from the blank were mostly more negative than the measured ones.", "threshold_shift_of_all_cells_V": {"mean": -0.52, "standard_error": 0.061, "cells": 114, "mean_from_the_stack_with_no_layer": -0.253}, "r2SCAN": {"vacuum_step_hafnia_less_silica_eV": -1.504, "slab_gap_eV": 0.742, "highest_filled_state_shares": {"O": 0.93, "Si": 0.0, "Hf": 0.05, "Tc": 0.0, "Ce": 0.02}, "lowest_empty_state_shares": {"O": 0.03, "Si": 0.0, "Hf": 0.0, "Tc": 0.0, "Ce": 0.97}, "threshold_shift_V": -0.499, "largest_force_left_eV_per_angstrom": 0.85, "dopants": {"Ce": {"effective_coordination_number": 5.18, "oxygen_bond_angstrom": 2.241, "share_of_its_oxygens_on_Si": 0.25, "share_of_its_oxygens_on_Hf": 0.54}, "Tc": {"effective_coordination_number": 4.0, "oxygen_bond_angstrom": 1.735, "share_of_its_oxygens_on_Si": 0.0, "share_of_its_oxygens_on_Hf": 0.25}}, "Si_O_Si_bridges": 44, "oxygens_on_one_Si": 8, "O_O_bonds": 0}, "structure_from_the_learned_potentials": {"cell_angstrom": [10.5, 10.5, 31.0], "elements": "O O Si O Si Si Si O O O O Si O O O O O O O Si O Si O Si O Si Si O O Si O Si O O O O O Si O O Si O Si Si O O Si O O O O Si Si O O O Si O Si O O O O O O O O Si O Si Si O Hf O O Hf O Hf O O Hf O Hf O O O O O Hf Hf O O Hf O O O O Hf O O Hf O O O O O O O Hf Hf O O O O Hf O Hf O Hf Hf O O Hf Hf Hf O O Hf O O Hf O Hf O O O O Hf O Hf O O O O O O O O Tc Ce O Ce O Ce Ce O O O O O Tc O Ce Ce O O O O O O O", "tags": "011100011011011010010101011011011011110001000101111110110001100010011101221111111222212112211211212112111122122121222221122211212222211122112121111111111111111111111111111", "positions_angstrom": [[1.367, 3.552, 9.208], [3.378, 4.915, 10.608], [6.919, 4.795, 9.724], [4.632, 3.425, 12.314], [2.68, 0.043, 7.413], [1.785, 3.06, 7.712], [7.221, 2.867, 6.097], [4.234, 3.755, 16.246], [8.869, 8.925, 11.098], [1.906, 1.447, 7.645], [6.34, 9.582, 11.602], [4.628, 7.23, 13.987], [5.672, 4.278, 8.8], [8.41, 3.746, 17.722], [4.272, 6.057, 12.871], [3.459, 10.0, 8.759], [5.776, 6.933, 16.995], [0.466, 3.497, 6.787], [2.461, 7.602, 8.739], [1.113, 3.416, 13.463], [6.526, 1.433, 5.696], [9.22, 4.791, 14.77], [8.234, 2.994, 7.449], [7.655, 9.924, 10.714], [9.153, 5.465, 6.719], [4.609, 4.976, 11.71], [8.079, 1.921, 13.983], [6.089, 9.77, 6.93], [3.514, 1.502, 17.492], [4.752, 9.534, 11.986], [8.081, 5.749, 9.037], [10.488, 9.14, 11.022], [1.517, 3.659, 11.905], [5.876, 3.805, 6.31], [0.59, 9.494, 14.026], [0.633, 7.848, 11.802], [6.04, 5.39, 10.997], [2.334, 3.64, 10.529], [10.291, 7.312, 8.032], [7.688, 7.738, 7.507], [4.943, 3.433, 7.62], [9.066, 0.705, 13.555], [8.811, 6.591, 7.84], [9.366, 3.856, 6.567], [3.839, 0.305, 6.265], [3.912, 8.657, 10.883], [5.399, 0.698, 6.662], [3.238, 2.282, 10.447], [8.225, 0.937, 10.855], [2.18, 3.753, 14.617], [8.84, 3.117, 14.849], [7.623, 6.841, 14.995], [7.362, 2.268, 11.103], [5.242, 8.067, 8.72], [7.821, 3.569, 10.29], [7.426, 2.612, 12.686], [3.756, 8.474, 9.291], [8.5, 3.417, 5.177], [6.584, 8.789, 8.097], [4.239, 0.577, 12.173], [7.629, 5.245, 15.488], [1.533, 9.385, 7.116], [3.312, 3.668, 7.41], [7.314, 9.8, 9.146], [4.45, 8.72, 13.334], [0.505, 9.265, 9.509], [5.182, 1.82, 7.852], [0.137, 0.392, 13.282], [5.86, 1.881, 10.651], [4.472, 2.018, 11.456], [1.046, 8.33, 8.295], [0.386, 0.045, 11.715], [8.502, 9.652, 24.288], [5.004, 0.588, 25.816], [7.084, 1.31, 15.074], [10.284, 8.529, 21.679], [0.772, 3.054, 19.663], [4.859, 5.138, 20.604], [8.428, 9.632, 22.13], [4.954, 9.05, 22.018], [10.274, 3.106, 21.571], [10.249, 5.52, 24.007], [1.497, 4.401, 24.292], [3.252, 0.264, 24.004], [3.25, 5.512, 23.998], [4.612, 5.483, 18.626], [10.252, 0.27, 23.996], [7.661, 6.32, 18.69], [1.703, 5.363, 20.494], [6.752, 6.988, 25.389], [1.5, 0.586, 25.817], [10.217, 5.182, 15.997], [5.15, 0.743, 18.625], [1.497, 3.028, 25.767], [6.267, 6.493, 21.169], [8.42, 4.174, 22.146], [4.996, 3.03, 25.77], [7.059, 8.276, 17.863], [3.249, 2.986, 23.81], [7.286, 8.903, 19.857], [6.723, 2.572, 21.657], [8.499, 5.84, 25.823], [6.073, 2.32, 17.674], [1.325, 4.315, 22.202], [3.398, 6.283, 21.382], [1.607, 9.416, 22.206], [10.25, 8.243, 23.81], [6.75, 8.241, 23.806], [6.834, 8.32, 21.702], [10.251, 6.99, 25.395], [5.001, 5.839, 25.812], [3.323, 8.209, 19.482], [10.252, 2.994, 23.809], [8.698, 1.779, 21.309], [3.252, 6.985, 25.385], [3.251, 8.238, 23.802], [10.252, 1.736, 25.39], [6.752, 0.269, 23.999], [6.752, 1.734, 25.394], [3.403, 2.343, 21.763], [1.411, 1.679, 21.597], [8.502, 0.587, 25.816], [1.501, 9.652, 24.288], [3.251, 1.735, 25.395], [8.13, 5.57, 20.556], [5.093, 3.991, 22.23], [8.5, 8.282, 25.762], [3.125, 8.267, 21.495], [5.0, 8.28, 25.76], [8.503, 3.028, 25.764], [5.0, 4.397, 24.292], [6.752, 5.516, 24.0], [8.501, 4.404, 24.294], [5.177, 9.313, 17.893], [9.581, 1.264, 18.614], [10.335, 9.936, 20.256], [1.503, 8.28, 25.761], [5.002, 9.651, 24.288], [3.55, 0.966, 20.016], [8.423, 0.212, 19.95], [1.503, 5.839, 25.818], [6.241, 7.121, 14.23], [6.746, 2.99, 23.813], [9.777, 10.302, 16.188], [6.632, 4.05, 20.096], [8.975, 6.482, 14.053], [5.111, 1.498, 22.156], [3.273, 3.828, 20.391], [10.497, 9.016, 17.019], [0.078, 4.34, 17.886], [10.388, 4.532, 13.557], [0.724, 7.341, 13.804], [1.367, 2.673, 16.883], [6.398, 4.697, 17.597], [8.093, 1.658, 16.958], [6.545, 1.157, 20.088], [8.029, 7.991, 16.052], [1.104, 7.217, 20.992], [7.457, 10.392, 17.929], [3.577, 7.167, 15.221], [3.004, 2.574, 16.077], [8.724, 7.16, 21.572], [3.761, 7.417, 17.612], [1.398, 1.012, 19.423], [3.337, 1.436, 14.898], [9.462, 8.417, 18.243], [1.422, 9.644, 17.767], [0.833, 1.812, 13.619], [1.676, 5.623, 18.471], [0.643, 7.684, 16.124], [10.037, 4.972, 20.241]]}, "structure_after_r2SCAN": {"cell_angstrom": [10.5, 10.5, 31.0], "elements": "O O Si O Si Si Si O O O O Si O O O O O O O Si O Si O Si O Si Si O O Si O Si O O O O O Si O O Si O Si Si O O Si O O O O Si Si O O O Si O Si O O O O O O O O Si O Si Si O Hf O O Hf O Hf O O Hf O Hf O O O O O Hf Hf O O Hf O O O O Hf O O Hf O O O O O O O Hf Hf O O O O Hf O Hf O Hf Hf O O Hf Hf Hf O O Hf O O Hf O Hf O O O O Hf O Hf O O O O O O O O Tc Ce O Ce O Ce Ce O O O O O Tc O Ce Ce O O O O O O O", "tags": "011100011011011010010101011011011011110001000101111110110001100010011101221111111222212112211211212112111122122121222221122211212222211122112121111111111111111111111111111", "positions_angstrom": [[1.367, 3.552, 9.208], [3.332, 4.911, 10.708], [6.92, 4.791, 9.734], [4.637, 3.393, 12.364], [2.68, 0.043, 7.413], [1.785, 3.06, 7.712], [7.221, 2.867, 6.097], [4.326, 3.67, 16.273], [8.869, 8.924, 11.084], [1.906, 1.447, 7.645], [6.352, 9.522, 11.612], [4.73, 7.194, 14.03], [5.672, 4.278, 8.8], [8.435, 3.555, 17.69], [4.357, 6.013, 12.941], [3.459, 10.0, 8.759], [5.814, 6.659, 16.998], [0.466, 3.497, 6.787], [2.461, 7.602, 8.739], [1.11, 3.383, 13.488], [6.526, 1.433, 5.696], [9.299, 4.438, 14.957], [8.234, 2.994, 7.449], [7.643, 9.913, 10.712], [9.153, 5.465, 6.719], [4.616, 4.933, 11.754], [8.068, 1.75, 14.02], [6.089, 9.77, 6.93], [3.786, 1.209, 17.217], [4.766, 9.491, 11.99], [8.081, 5.749, 9.037], [10.48, 9.13, 11.014], [1.402, 3.649, 11.903], [5.876, 3.805, 6.31], [0.678, 9.459, 14.028], [0.603, 7.843, 11.822], [6.019, 5.37, 11.002], [2.298, 3.627, 10.564], [10.291, 7.312, 8.032], [7.688, 7.738, 7.507], [4.943, 3.433, 7.62], [9.077, 0.563, 13.563], [8.811, 6.591, 7.84], [9.366, 3.856, 6.567], [3.839, 0.305, 6.265], [3.902, 8.627, 10.89], [5.399, 0.698, 6.662], [3.222, 2.284, 10.506], [8.207, 0.923, 10.881], [2.186, 3.773, 14.592], [8.889, 2.816, 15.028], [7.798, 6.83, 14.912], [7.371, 2.269, 11.148], [5.242, 8.067, 8.72], [7.816, 3.574, 10.332], [7.505, 2.561, 12.746], [3.756, 8.474, 9.291], [8.5, 3.417, 5.177], [6.584, 8.789, 8.097], [4.25, 0.525, 12.162], [7.822, 5.164, 15.209], [1.533, 9.385, 7.116], [3.312, 3.668, 7.41], [7.314, 9.8, 9.146], [4.515, 8.66, 13.344], [0.505, 9.265, 9.509], [5.182, 1.82, 7.852], [0.165, 0.349, 13.291], [5.865, 1.892, 10.694], [4.471, 1.992, 11.498], [1.046, 8.33, 8.295], [0.409, 0.015, 11.728], [8.487, 9.397, 24.395], [4.989, 0.332, 25.922], [7.008, 1.141, 15.042], [10.235, 8.263, 21.833], [0.586, 2.418, 19.74], [4.883, 4.89, 20.682], [8.393, 9.346, 22.251], [4.946, 8.772, 22.104], [10.271, 2.821, 21.662], [10.235, 5.265, 24.113], [1.483, 4.146, 24.399], [3.237, 0.009, 24.11], [3.236, 5.256, 24.104], [4.634, 5.385, 18.739], [10.237, 0.014, 24.102], [7.65, 6.092, 18.782], [1.72, 5.172, 20.654], [6.737, 6.732, 25.495], [1.485, 0.331, 25.923], [10.243, 4.96, 16.145], [5.171, 0.496, 18.637], [1.482, 2.773, 25.873], [6.312, 6.195, 21.295], [8.414, 3.894, 22.231], [4.982, 2.774, 25.877], [7.027, 8.004, 17.954], [3.235, 2.73, 23.917], [7.219, 8.652, 19.953], [6.745, 2.34, 21.756], [8.484, 5.585, 25.929], [6.061, 2.2, 17.807], [1.34, 4.039, 22.285], [3.458, 6.111, 21.386], [1.586, 9.246, 22.243], [10.236, 7.988, 23.916], [6.736, 7.986, 23.912], [6.811, 8.039, 21.808], [10.237, 6.735, 25.501], [4.986, 5.583, 25.918], [3.045, 8.234, 19.576], [10.237, 2.738, 23.915], [8.683, 1.49, 21.356], [3.237, 6.73, 25.492], [3.236, 7.982, 23.908], [10.238, 1.481, 25.497], [6.738, 0.013, 24.105], [6.737, 1.479, 25.5], [3.43, 2.197, 21.906], [1.471, 1.444, 21.823], [8.488, 0.331, 25.923], [1.486, 9.396, 24.394], [3.237, 1.479, 25.501], [8.149, 5.272, 20.652], [5.048, 3.731, 22.314], [8.486, 8.026, 25.868], [3.099, 8.071, 21.574], [4.986, 8.024, 25.866], [8.488, 2.773, 25.87], [4.986, 4.142, 24.398], [6.737, 5.261, 24.107], [8.487, 4.148, 24.4], [5.056, 8.922, 18.041], [9.39, 0.851, 18.519], [10.22, 9.648, 20.373], [1.488, 8.025, 25.867], [4.988, 9.396, 24.394], [3.568, 0.788, 20.019], [8.317, -0.046, 19.991], [1.488, 5.584, 25.924], [6.352, 7.093, 14.246], [6.731, 2.734, 23.919], [9.548, 10.089, 16.07], [6.641, 3.797, 20.18], [9.211, 6.907, 14.06], [5.103, 1.266, 22.233], [3.246, 3.633, 20.459], [10.346, 8.945, 17.036], [0.184, 3.917, 17.997], [10.271, 4.424, 13.636], [0.782, 7.313, 13.817], [1.537, 2.486, 16.816], [6.404, 4.509, 17.623], [8.006, 1.422, 16.978], [6.495, 0.952, 20.158], [8.043, 7.815, 16.18], [1.105, 6.952, 21.245], [7.154, 10.181, 17.981], [3.66, 7.12, 15.251], [3.149, 2.423, 16.014], [8.745, 6.888, 21.608], [3.762, 7.202, 17.678], [1.462, 0.454, 19.851], [3.401, 1.498, 14.646], [9.326, 8.37, 18.298], [1.197, 9.691, 17.797], [0.807, 1.781, 13.648], [1.621, 5.336, 18.65], [0.581, 7.642, 16.152], [10.076, 4.575, 20.314]]}, "run_times": ["melt and quench of 2 cells with the learned potential PET-MAD, 64 runs (171 atoms): 2,659 to 7,281 s each on 4 vCPUs (AMD EPYC, Intel Xeon).", "r²SCAN relaxation, 127 runs (171 atoms): 703 to 15,956 s each on 16 vCPUs (AMD EPYC, Intel Xeon).", "HSE06 single point, 4 runs (171 atoms): 905 to 3,491 s each on 16 vCPUs (AMD EPYC, Intel Xeon).", "r²SCAN relaxation, with no result as it passed its time limit: 21,604 s on 16 vCPUs (AMD EPYC)."]}